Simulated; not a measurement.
{"formula": "YbCN3H3", "space_group": "P6_3/m", "property": "phonon spectrum", "method": {"name": "harmonic phonons by finite displacements in r²SCAN", "program": "Our DFT code for the forces and phonopy 4.13 for the interpolation, with our own scripts for the force constants and sums", "known_error": "In our tests of r²SCAN, 11 of 136 crystals with a measured structure had an imaginary mode, and in 7 crystals whose lowest mode was at 20i to 73i cm⁻¹, VASP's lay within 9 cm⁻¹ of it."}, "notes": ["The electrons are smeared by 0.15 eV, which weakens any anomaly that comes from the Fermi surface.", "The zone's boundary is listed only where a wave doubles the cell.", "The k-points can move a metal's low modes far: in our tests a denser mesh raised one by half in one metal, and made a large imaginary one real in another.", "A negative frequency is an imaginary one.", "The values leave out spin–orbit coupling.", "The remaining notes are on the crystal's structure and ground state.", "r²SCAN binds trivalent Yb too weakly, by about 0.6 eV for each Yb atom beyond its usual error, and divalent YbCl₂ by 0.4, in our tests against measurement."], "caution": "Some of these results are doubtful; see the notes after them.", "values": {"has_imaginary_modes": null, "highest_frequency_cm-1": 3410, "optical_frequencies_at_gamma_cm-1": [58, 58, 132, 174, 183, 183, 188, 188, 192, 192, 194, 194, 196, 196, 221, 551, 581, 627, 627, 632, 632, 638, 638, 682, 682, 730, 739, 991, 996, 1196, 1196, 1211, 1211, 1240, 1241, 1477, 1477, 1485, 1485, 3401, 3406, 3408, 3408, 3408, 3408], "frequencies_at_zone_boundary_cm-1": {"M": [-12, 24, 40, 49, 91, 134, 176, 178, 187, 193, 194, 197, 209, 229, 240, 247, 251, 268, 493, 497, 598, 603, 606, 609, 633, 672, 706, 711, 742, 744, 987, 991, 1186, 1192, 1202, 1208, 1277, 1280, 1476, 1485, 1490, 1513, 3399, 3402, 3406, 3407, 3409, 3409], "A": [40, 40, 40, 40, 93, 93, 178, 178, 178, 178, 184, 184, 202, 202, 202, 202, 209, 209, 550, 550, 631, 631, 631, 631, 660, 660, 660, 660, 734, 734, 993, 993, 1204, 1204, 1204, 1204, 1241, 1241, 1480, 1480, 1480, 1480, 3403, 3403, 3408, 3408, 3408, 3408], "L": [44, 44, 65, 65, 97, 97, 187, 187, 190, 190, 195, 195, 218, 218, 239, 239, 260, 260, 497, 497, 600, 600, 607, 607, 654, 654, 718, 718, 734, 734, 989, 989, 1189, 1189, 1205, 1205, 1279, 1279, 1488, 1488, 1493, 1493, 3401, 3401, 3407, 3407, 3409, 3409]}, "dispersion_cm-1": {"(ζ, 0, 0)": {"ζ = 0": [0, 0, 0, 58, 58, 132, 174, 183, 183, 188, 188, 192, 192, 194, 194, 196, 196, 221, 551, 581, 627, 627, 632, 632, 638, 638, 682, 682, 730, 739, 991, 996, 1196, 1196, 1211, 1211, 1240, 1241, 1477, 1477, 1485, 1485, 3401, 3406, 3408, 3408, 3408, 3408], "ζ = 1/4*": [24, 36, 46, 48, 74, 134, 176, 179, 180, 187, 188, 195, 205, 206, 219, 228, 233, 235, 521, 528, 615, 616, 620, 623, 633, 676, 682, 702, 733, 742, 990, 992, 1192, 1194, 1200, 1210, 1262, 1264, 1478, 1480, 1488, 1496, 3400, 3404, 3407, 3407, 3409, 3409], "ζ = 1/2": [-12, 24, 40, 49, 91, 134, 176, 178, 187, 193, 194, 197, 209, 229, 240, 247, 251, 268, 493, 497, 598, 603, 606, 609, 633, 672, 706, 711, 742, 744, 987, 991, 1186, 1192, 1202, 1208, 1277, 1280, 1476, 1485, 1490, 1513, 3399, 3402, 3406, 3407, 3409, 3409]}, "(ζ, ζ, 0)": {"ζ = 0": [0, 0, 0, 58, 58, 132, 174, 183, 183, 188, 188, 192, 192, 194, 194, 196, 196, 221, 551, 581, 627, 627, 632, 632, 638, 638, 682, 682, 730, 739, 991, 996, 1196, 1196, 1211, 1211, 1240, 1241, 1477, 1477, 1485, 1485, 3401, 3406, 3408, 3408, 3408, 3408], "ζ = 1/3*": [19, 22, 22, 84, 84, 131, 177, 183, 183, 195, 214, 217, 220, 220, 231, 231, 266, 266, 489, 489, 596, 596, 602, 608, 630, 673, 713, 713, 744, 744, 989, 989, 1191, 1193, 1193, 1206, 1284, 1284, 1483, 1483, 1484, 1517, 3401, 3401, 3405, 3405, 3409, 3410], "ζ = 1/2": [-12, 24, 40, 49, 91, 134, 176, 178, 187, 193, 194, 197, 209, 229, 240, 247, 251, 268, 493, 497, 598, 603, 606, 609, 633, 672, 706, 711, 742, 744, 987, 991, 1186, 1192, 1202, 1208, 1277, 1280, 1476, 1485, 1490, 1513, 3399, 3402, 3406, 3407, 3409, 3409]}, "(0, 0, ζ)": {"ζ = 0": [0, 0, 0, 58, 58, 132, 174, 183, 183, 188, 188, 192, 192, 194, 194, 196, 196, 221, 551, 581, 627, 627, 632, 632, 638, 638, 682, 682, 730, 739, 991, 996, 1196, 1196, 1211, 1211, 1240, 1241, 1477, 1477, 1485, 1485, 3401, 3406, 3408, 3408, 3408, 3408], "ζ = 1/4*": [20, 20, 50, 53, 53, 121, 178, 180, 180, 181, 181, 191, 198, 199, 199, 199, 199, 218, 548, 568, 628, 628, 633, 633, 643, 643, 676, 676, 730, 738, 991, 995, 1198, 1198, 1209, 1209, 1240, 1241, 1478, 1478, 1483, 1483, 3401, 3405, 3408, 3408, 3408, 3408], "ζ = 1/2": [40, 40, 40, 40, 93, 93, 178, 178, 178, 178, 184, 184, 202, 202, 202, 202, 209, 209, 550, 550, 631, 631, 631, 631, 660, 660, 660, 660, 734, 734, 993, 993, 1204, 1204, 1204, 1204, 1241, 1241, 1480, 1480, 1480, 1480, 3403, 3403, 3408, 3408, 3408, 3408]}}, "density_of_states": {"bin_width_cm-1": 200, "percent_of_modes": [24, 13, 5, 20, 4, 4, 8, 8, 0, 0, 0, 0, 0, 0, 0, 0, 1, 12], "percent_imaginary": "<0.1"}, "mean_frequency_cm-1": null, "zero_point_energy_meV_per_atom": null, "vibrational_entropy_J_per_K_mol_atoms": null, "isochoric_heat_capacity_J_per_K_mol_atoms": null}, "structure": {"cell": {"a": 5.31, "c": 6.602}, "sites": [["Yb", "2b", 0, 0, 0], ["C", "2c", "1/3", "2/3", 0.25], ["N", "6h", 0.1028, 0.3914, 0.25], ["H", "6h", 0.4895, 0.0793, 0.25]], "relaxed_in": "r²SCAN", "starting_structure": "a measured one from the Crystallography Open Database"}, "ground_state": {"method": "r²SCAN", "program": "our DFT code", "energy_above_hull_meV_per_atom": 69, "magnetic_order": "none"}, "notes_on_the_results": {"notes": ["The force constants are from frozen waves at 4 distinct wavevectors, on a superlattice that is at least 10 Å across. The softest waves were calculated again with more k-points. One more wave was calculated, where the interpolation was imaginary.", "It isn't settled whether any mode is imaginary. The lowest calculated mode is 12i cm⁻¹ at M. That mode's stiffness is within the calculation's noise of zero. It has 83% of its kinetic energy on Yb and 11% on N, and moves the atoms mostly perpendicular to c. H moves furthest.", "The sums over the modes don't count as values, since they need every mode to be real, which is in doubt. With every imaginary mode taken as a real one of the same size, the sums over the zone give a mean frequency of 963 cm⁻¹, a zero-point energy of 179.2 meV per atom, and at 298 K an entropy of 15.0 and a heat capacity of 12.4 J/(K·mol of atoms). The lowest gap in the spectrum runs from 135 to 174 cm⁻¹.", "It's calculated as a metal, without LO–TO splitting, so if the real crystal has a gap, the top of each band of modes may be too low.", "The dispersion's lines are in the reciprocal axes of the conventional cell, and run from Γ up to the wave that doubles the primitive cell. A point with * is interpolated, which is least sure for the lowest branches, and can make a real mode imaginary. Here the interpolation may well make the lowest modes too soft.", "The remaining notes are on the crystal's structure and ground state.", "r²SCAN puts ytterbium's filled 4f states too high, which often closes a gap. In that functional the crystal's electrons nearly fill whole bands, so the real one may well be a semiconductor.", "Spin–orbit coupling takes the ground state's density of states at the Fermi level from 0.22 to 1.00 per eV per atom. So large a change may come from a sharp peak, and is then unreliable."]}, "run_times": {"this_property": ["Our DFT code, r²SCAN single point, 2 runs (16 atoms, 288 k-points): 15 to 27 s each on 4 vCPUs (AMD EPYC).", "Our DFT code, r²SCAN single point, 95 runs: from 10 s (16 atoms, 800 k-points) to 2.4 min (128 atoms, 36 k-points) on 16 vCPUs, summing to 87 min.", "phonopy, phonon spectrum and thermal properties from given force constants (16 atoms): 2 s on 4 vCPUs (AMD EPYC).", "phonopy, phonon density of states from given force constants (16 atoms): 2 s on 4 vCPUs (AMD EPYC).", "phonopy, phonon dispersion from given force constants (16 atoms): 2 s on 4 vCPUs (AMD EPYC).", "Together these used 23 vCPU-hours."]}}